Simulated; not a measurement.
{"formula": "Y3Pd4Ge4", "space_group": "Immm", "property": "orbital make-up of the electronic states", "method": {"name": "r²SCAN, with Löwdin's projections of the states", "program": "our DFT code", "known_error": "In our tests on 61 crystals, our DFT code and VASP agreed within 0.05 eV on a centre and 1 point on a share nine times in ten, but another choice of orbitals often changes a share by 10 to 60% of itself, and typically moves a centre by 0.1 eV, or by 0.3 for an early metal's d and 0.7 for a metal's p."}, "notes": ["Our DFT code projects the states on free atoms' orbitals, made orthogonal by Löwdin's method, and our own script averages over energy, so counts and shares are approximate.", "A shell's centre is the mean energy of the middle 80% of its filled states, over all its element's atoms, and its marks are the means around their 10% and 90% points. Its count includes its share of the bonds, so a formally empty shell has one too.", "Energies are from the Fermi level, and states are counted down to −12 eV, or −17 for Y 4d, Ge 4s and Ge 4p. A shell may have gaps between its marks, so its centre is a mean and needn't be a level. Weight in a distant band can pull a mark far out, and the centre too.", "Densities of states are of both spins, and are converged to about 5%, except beside narrow peaks and in dips. Those at the Fermi level are averaged over about 0.1 eV, so beside a steep edge they take in its tail.", "The rest of the states lies in shells that aren't named, such as most elements' outer s, or in no orbital, as between the atoms. Most metals' empty p shells aren't projected on, so their neighbours' counts and shares take in part of that weight.", "The d shell of Y is wide enough to take in part of the neighbours' states, so its weight in the filled states and at the Fermi level can be too high."], "values": {"filled_shells": {"Y 4d": {"electrons_per_atom": 1.9, "centre_eV": -2.47, "lower_mark_eV": -7.4, "upper_mark_eV": -0.3}, "Pd 4d": {"electrons_per_atom": 9.3, "centre_eV": -3.63, "lower_mark_eV": -5.1, "upper_mark_eV": -2.0}, "Ge 4s": {"electrons_per_atom": 1.4, "centre_eV": -9.12, "lower_mark_eV": -10.5, "upper_mark_eV": -4.0}, "Ge 4p": {"electrons_per_atom": 3.0, "centre_eV": -3.11, "lower_mark_eV": -5.6, "upper_mark_eV": -0.5}}, "states_at_the_fermi_level_per_eV_per_atom": 0.55, "mean_states_per_eV_per_atom_in_ranges_from_the_fermi_level": {"−1.5 to 0 eV": 0.51, "−0.3 to 0 eV": 0.62, "0 to 0.3 eV": 0.51, "0 to 1.5 eV": 0.41}, "shares_at_the_fermi_level_percent": {"Y 4d": 35, "Ge 4p": 32, "Pd 4d": 22, "Ge 4s": 2, "the rest": 8}, "states_at_the_fermi_level_per_eV_per_atom_of_its_element": {"Y 4d": 0.7, "Pd 4d": 0.34, "Ge 4s": 0.033, "Ge 4p": 0.48}}, "structure": {"cell": {"a": 3.947, "b": 4.287, "c": 25.172}, "sites": [["Y", "2a", 0, 0, 0], ["Y", "4j", 0.5, 0, 0.3543], ["Pd", "4i", 0, 0, 0.2523], ["Pd", "4j", 0.5, 0, 0.0952], ["Ge", "4i", 0, 0, 0.4512], ["Ge", "4j", 0.5, 0, 0.1921]], "relaxed_in": "r²SCAN", "starting_structure": "a calculated one from the Alexandria database"}, "ground_state": {"method": "r²SCAN", "program": "our DFT code", "energy_above_hull_meV_per_atom": 34, "magnetic_order": "none"}, "notes_on_the_results": {"notes": ["Within 1.5 eV of the Fermi level the density of states, per eV and atom and averaged over about 0.1 eV, is highest (0.64) at −0.25 eV. Within 1.5 eV of the Fermi level it is lowest (0.29) at +1.35 eV.", "The remaining notes are on the crystal's structure and ground state.", "The crystal lies 34 meV per atom above another structure of this formula, one built by analogy with a form of Ho₃Pd₄Ge₄, in space group Immm too but with its atoms arranged differently."]}, "run_times": {"this_property": ["Our DFT code, r²SCAN single point with density of states (11 atoms, 9×9×9 k-mesh, 17×17×17 k-mesh for the density of states): 1.7 min on 16 vCPUs (Intel Xeon)."]}}